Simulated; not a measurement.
{"material": "YNi on GaAs(001)", "family": "metallic compounds on III–V and II–VI semiconductors", "design": {"semiconductor": "GaAs", "face": "(001)", "contact": "YNi"}, "name": "YNi on GaAs(001)", "semiconductor": "GaAs", "semiconductor_face": "(001)", "contact": "YNi", "contact_structure": "relaxed from COD 2106095", "contact_space_group": "Pnma", "spin": "none, so any magnetic order is left out", "terminating_element": null, "segregated_element": null, "method": "Periodic cells of alternating semiconductor and contact, each with two interfaces and its own orientation of the contact, which takes the strain. The learned potential PET-MAD chose each cell's endings and arrangement. Our DFT code then relaxed all but the semiconductor's middle in r²SCAN (PAW, 480 eV). A barrier joins r²SCAN's Fermi level to the bulk's HSE06 band edges through the electrostatic potential in that middle, with spin–orbit coupling in the valence edge. It and the interface energy are means of the cell's two interfaces. The interface energy is against the bulk semiconductor and the strained contact, whose strain energy is the learned potential's, at the chemical potentials given, which are in the middle of any range that is left free, and against the pure element for any added atoms. That with no reservoir has each cell at the potentials that favour it least, of those that the two crystals allow. A relaxation has settled once its forces are under 0.12 eV/Å and the next step promises under 0.03 eV, or once they are under 0.35 eV/Å and two steps have gained under 0.03 eV.", "check_against_measurements": {"summary": "This method failed its comparison with measurements on such contacts. Against 47 published barriers of cleanly laid contacts on III–V crystals, nearly all pure metals and two on an antimony-covered face, it was 0.30 eV off (root mean square), and 0.19 eV too low on average. The difference between two contacts on one crystal was 0.22 eV off, which is worse than the 0.17 eV of predicting none, though the difference between two semiconductors under one metal did beat that. These compounds, the ordered alloys and interface energies are unchecked. So these values are this method's, and aren't known to be a real contact's.", "properties": {}}, "notes": ["arsenic's chemical potential is against its layers as r²SCAN relaxed them, which lie much further apart than in grey arsenic", "every interface is clean and at 0 K; the search lets the outer 3 to 4 Å of each crystal mix, which for a reactive metal can take up most or all of the contact, as that may be only 11 Å thick", "the search is short and can miss the lowest arrangement, and the barriers have no image lowering or band bending", "the k-mesh is shifted to leave out the zone's centre, so states at a band's very edge aren't sampled; a negative barrier means that the Fermi level lies in the band, and its size is rough", "VASP supplied the band edges' small steps from the k-mesh to the true extrema, and the spin–orbit shift"], "caution": "Some of these results are doubtful; see the notes after them.", "electron_barrier_eV": 0.42, "hole_barrier_eV": 0.81, "hse06_band_gap_eV": 1.23, "interface_energy_J_per_m2": -1.31, "interface_energy_with_no_reservoir_J_per_m2": -0.78, "values_are": "means over the cells", "cells_without_a_result": 0, "barrier_standard_error_eV": 0.12, "barrier_standard_error_is": "from these cells' scatter", "chemical_potentials_against_the_elements_eV": {"Ga": -0.45, "As": -0.45, "Y": -0.39, "Ni": -0.39}, "cells": [{"contact_face": "(110)", "contact_strains_percent": [3.3, 2.9], "area_angstrom2": 96.5, "formula": "As56Ga47Ni28Y33", "electron_barrier_eV": 0.3, "hole_barrier_eV": 0.92, "interface_energy_J_per_m2": -1.4, "depth_of_the_deepest_atom_whose_bonding_differs_from_the_bulks_angstrom": 4.3, "k_mesh": [6, 2, 1], "largest_force_eV_per_angstrom": 0.082, "relaxation_settled": true, "thickest_mixed_layer_angstrom": 5.7, "contact_atoms": 61, "contact_atoms_over_3.6_angstrom_from_the_semiconductors": 16, "structure_from_the_learned_potential": {"lattice_angstrom": [[4.01, 4.01, 0.0], [-12.029, 12.029, 0.0], [-1.177, 2.696, 36.63]], "species": ["Ni", "Ni", "As", "Ni", "Ni", "Ni", "Y", "Ni", "Ni", "Ni", "As", "As", "Y", "Y", "Y", "As", "As", "Y", "Y", "As", "As", "Y", "Ga", "Ga", "Ga", "Ga", "Ga", "Y", "As", "As", "As", "As", "As", "As", "Ga", "Ga", "Ga", "Ga", "Ga", "Ga", "As", "As", "As", "As", "As", "As", "Ga", "Ga", "Ga", "Ga", "Ga", "Ga", "As", "As", "As", "As", "As", "As", "Ga", "Ga", "Ga", "Ga", "Ga", "Ga", "As", "As", "As", "As", "As", "As", "Ga", "Ga", "Ga", "Ga", "Ga", "Ga", "As", "As", "As", "As", "As", "As", "Ga", "Ga", "Ga", "Ga", "Ga", "Ga", "As", "As", "As", "As", "As", "As", "Ga", "Ga", "Ga", "Ga", "Ga", "Ga", "As", "As", "As", "As", "As", "Ga", "Y", "As", "Ga", "Y", "Ga", "Ga", "As", "Ga", "Ga", "As", "Y", "Y", "Y", "Y", "Ni", "Y", "As", "As", "Ni", "As", "As", "Y", "Ni", "Y", "As", "Ni", "Ni", "Ni", "Ni", "Ni", "Y", "Y", "Y", "Y", "Ni", "Ni", "Ni", "Ni", "Y", "Y", "Y", "Y", "Ni", "Ni", "Ni", "Ni", "Y", "Y", "Y", "Y", "Ni", "Ni", "Ni", "Ni", "Y", "Y", "Y", "Y"], "cartesian_positions_angstrom": [[-3.819, 8.098, -15.069], [1.064, 3.383, -14.885], [-2.818, 6.013, -14.723], [-6.639, 11.833, -14.59], [-6.303, 14.311, -14.53], [-0.506, 5.724, -14.384], [-9.062, 13.208, -14.342], [-4.794, 9.987, -13.964], [1.775, 5.709, -14.202], [-4.432, 12.338, -14.062], [-0.175, 2.086, -13.246], [-8.354, 10.529, -13.233], [-6.587, 8.383, -12.069], [-2.773, 7.938, -12.476], [-2.438, 4.079, -12.323], [-0.473, 6.131, -12.079], [-4.83, 6.013, -12.079], [1.549, 4.091, -12.085], [-6.439, 12.221, -11.898], [-4.428, 10.176, -11.486], [-8.691, 13.974, -11.515], [-10.709, 11.921, -11.619], [-0.868, 2.068, -10.453], [-8.971, 10.017, -10.124], [-6.104, 6.009, -9.963], [-6.408, 10.104, -9.612], [1.576, 2.022, -9.608], [-0.0, 6.05, -9.37], [-1.966, 4.017, -8.78], [-2.039, 7.967, -8.677], [-5.942, 12.179, -8.501], [-9.964, 11.905, -8.558], [1.991, 4.099, -8.515], [-5.992, 7.988, -8.489], [-4.011, 4.143, -7.147], [-7.972, 12.072, -7.098], [-3.929, 8.029, -7.123], [-3.979, 12.005, -7.049], [-11.998, 11.956, -7.116], [-0.056, 3.909, -7.068], [-8.004, 10.037, -5.688], [-8.034, 14.026, -5.652], [-3.993, 6.051, -5.675], [-4.005, 10.0, -5.668], [-0.002, 1.939, -5.676], [-0.02, 6.036, -5.743], [-6.015, 6.015, -4.253], [-6.015, 10.024, -4.253], [-2.005, 2.005, -4.253], [-2.005, 6.015, -4.253], [-10.024, 10.024, -4.253], [-10.024, 14.034, -4.253], [-6.015, 8.019, -2.835], [-6.015, 12.029, -2.835], [-2.005, 4.01, -2.835], [-2.005, 8.019, -2.835], [-10.024, 12.029, -2.835], [2.005, 4.01, -2.835], [-4.01, 4.01, -1.418], [-4.01, 8.019, -1.418], [0.0, 0.0, -1.418], [0.0, 4.01, -1.418], [-8.019, 8.019, -1.418], [-8.019, 12.029, -1.418], [-4.01, 6.015, 0.0], [-4.01, 10.024, 0.0], [0.0, 2.005, 0.0], [0.0, 6.015, 0.0], [-8.019, 10.024, 0.0], [-8.019, 14.034, 0.0], [-2.005, 2.005, 1.418], [-2.005, 6.015, 1.418], [-10.024, 10.024, 1.418], [2.005, 2.005, 1.418], [-6.015, 6.015, 1.418], [-6.015, 10.024, 1.418], [-2.005, 4.01, 2.835], [-2.005, 8.019, 2.835], [-10.024, 12.029, 2.835], [2.005, 4.01, 2.835], [-6.015, 8.019, 2.835], [-6.015, 12.029, 2.835], [0.0, 0.0, 4.253], [0.0, 4.01, 4.253], [-8.019, 8.019, 4.253], [-8.019, 12.029, 4.253], [-4.01, 4.01, 4.253], [-4.01, 8.019, 4.253], [-0.026, 1.989, 5.646], [0.064, 5.985, 5.67], [-7.968, 10.02, 5.689], [-7.983, 14.031, 5.669], [-4.034, 5.991, 5.835], [-4.123, 10.077, 5.628], [-6.298, 6.246, 7.117], [-10.053, 13.993, 7.0], [2.047, 5.86, 7.127], [-1.8, 5.732, 7.159], [-9.939, 10.042, 7.087], [-6.033, 10.17, 7.195], [2.166, 3.855, 8.489], [-9.886, 12.068, 8.512], [-5.856, 8.174, 8.671], [-6.086, 12.162, 8.7], [-2.058, 3.723, 8.684], [-3.398, 8.879, 8.952], [-4.179, 5.703, 9.039], [-1.553, 7.208, 9.215], [0.154, 3.566, 9.768], [-7.837, 14.306, 9.746], [-8.26, 8.814, 10.176], [0.26, 5.963, 10.597], [-4.177, 10.056, 10.992], [0.235, 1.339, 10.99], [-9.588, 12.089, 11.016], [-4.113, 5.861, 11.809], [-6.735, 11.327, 11.795], [-1.923, 3.928, 11.982], [-2.256, 8.004, 12.052], [-6.122, 7.885, 12.048], [-9.254, 9.975, 12.095], [1.917, 3.816, 12.39], [-7.736, 13.916, 12.649], [-0.074, 6.271, 13.08], [-4.024, 9.953, 13.281], [-0.3, 1.946, 13.402], [-4.617, 12.257, 13.557], [-10.053, 12.118, 14.008], [-0.28, 4.301, 14.212], [-4.328, 5.804, 14.623], [-5.194, 8.69, 14.799], [-8.511, 14.685, 14.715], [-2.827, 8.547, 15.034], [1.221, 2.729, 15.01], [-7.989, 10.128, 14.764], [-2.39, 3.878, 15.207], [-1.009, 6.518, 15.758], [-6.786, 12.708, 15.366], [2.513, 5.189, 15.899], [-3.439, 11.162, 15.934], [-0.263, 3.822, 16.582], [-6.325, 9.892, 16.519], [-7.398, 15.28, 16.713], [-1.602, 9.107, 17.055], [-10.05, 13.925, 17.33], [-4.253, 7.863, 17.499], [-2.855, 4.413, 17.824], [-8.791, 10.621, 17.602], [-1.535, 7.191, 18.394], [-7.318, 13.388, 18.229], [-0.743, 2.443, 18.465], [-6.938, 8.66, 18.505], [0.496, 5.11, 18.976], [-5.516, 11.34, 18.94], [-7.998, 15.86, 19.526], [-2.272, 9.925, 19.796], [1.223, 2.414, 19.98], [-5.135, 8.606, 19.954], [-6.014, 13.844, 20.427], [-0.26, 7.858, 20.233], [-8.576, 12.481, 20.65], [-2.778, 6.38, 20.727], [-1.406, 2.971, 21.1], [-7.428, 9.147, 21.508]]}, "structure_relaxed_in_r2scan": {"lattice_angstrom": [[4.01, 4.01, 0.0], [-12.029, 12.029, 0.0], [-1.332, 2.825, 36.618]], "species": ["Ni", "Ni", "As", "Ni", "Ni", "Ni", "Y", "Ni", "Ni", "Ni", "As", "As", "Y", "Y", "Y", "As", "As", "Y", "Y", "As", "As", "Y", "Ga", "Ga", "Ga", "Ga", "Ga", "Y", "As", "As", "As", "As", "As", "As", "Ga", "Ga", "Ga", "Ga", "Ga", "Ga", "As", "As", "As", "As", "As", "As", "Ga", "Ga", "Ga", "Ga", "Ga", "Ga", "As", "As", "As", "As", "As", "As", "Ga", "Ga", "Ga", "Ga", "Ga", "Ga", "As", "As", "As", "As", "As", "As", "Ga", "Ga", "Ga", "Ga", "Ga", "Ga", "As", "As", "As", "As", "As", "As", "Ga", "Ga", "Ga", "Ga", "Ga", "Ga", "As", "As", "As", "As", "As", "As", "Ga", "Ga", "Ga", "Ga", "Ga", "Ga", "As", "As", "As", "As", "As", "Ga", "Y", "As", "Ga", "Y", "Ga", "Ga", "As", "Ga", "Ga", "As", "Y", "Y", "Y", "Y", "Ni", "Y", "As", "As", "Ni", "As", "As", "Y", "Ni", "Y", "As", "Ni", "Ni", "Ni", "Ni", "Ni", "Y", "Y", "Y", "Y", "Ni", "Ni", "Ni", "Ni", "Y", "Y", "Y", "Y", "Ni", "Ni", "Ni", "Ni", "Y", "Y", "Y", "Y", "Ni", "Ni", "Ni", "Ni", "Y", "Y", "Y", "Y"], "cartesian_positions_angstrom": [[-3.959, 8.18, -14.972], [1.165, 3.291, -14.894], [-2.742, 6.2, -14.742], [-6.644, 11.761, -14.549], [-6.259, 14.344, -14.572], [-0.462, 5.836, -14.39], [-8.962, 13.254, -14.347], [-4.612, 10.086, -13.752], [1.828, 5.72, -14.243], [-4.493, 12.401, -14.148], [-0.19, 2.124, -13.19], [-8.356, 10.558, -13.248], [-6.559, 8.374, -12.29], [-2.785, 7.945, -12.296], [-2.504, 4.092, -12.328], [-0.514, 6.114, -12.046], [-4.816, 5.994, -12.051], [1.566, 4.121, -12.155], [-6.384, 12.249, -11.94], [-4.434, 10.19, -11.331], [-8.687, 13.986, -11.485], [-10.677, 11.915, -11.66], [-0.866, 2.067, -10.424], [-9.021, 10.029, -10.032], [-6.164, 6.044, -9.938], [-6.452, 10.086, -9.634], [1.578, 2.05, -9.598], [0.04, 6.015, -9.36], [-1.959, 4.025, -8.743], [-2.022, 7.964, -8.673], [-5.971, 12.17, -8.483], [-9.997, 11.924, -8.506], [1.995, 4.098, -8.449], [-6.005, 7.999, -8.461], [-4.008, 4.15, -7.147], [-7.99, 12.074, -7.088], [-3.93, 8.021, -7.134], [-4.004, 11.993, -7.043], [-12.009, 11.952, -7.082], [-0.068, 3.896, -7.044], [-8.01, 10.036, -5.676], [-8.029, 14.02, -5.629], [-3.996, 6.057, -5.667], [-4.004, 9.99, -5.66], [-0.003, 1.933, -5.647], [-0.018, 6.04, -5.735], [-6.015, 6.015, -4.253], [-6.015, 10.024, -4.253], [-2.005, 2.005, -4.253], [-2.005, 6.015, -4.253], [-10.024, 10.024, -4.253], [-10.024, 14.034, -4.253], [-6.015, 8.019, -2.835], [-6.015, 12.029, -2.835], [-2.005, 4.01, -2.835], [-2.005, 8.019, -2.835], [-10.024, 12.029, -2.835], [2.005, 4.01, -2.835], [-4.01, 4.01, -1.418], [-4.01, 8.019, -1.418], [0.0, 0.0, -1.418], [0.0, 4.01, -1.418], [-8.019, 8.019, -1.418], [-8.019, 12.029, -1.418], [-4.01, 6.015, 0.0], [-4.01, 10.024, 0.0], [0.0, 2.005, 0.0], [0.0, 6.015, 0.0], [-8.019, 10.024, 0.0], [-8.019, 14.034, 0.0], [-2.005, 2.005, 1.418], [-2.005, 6.015, 1.418], [-10.024, 10.024, 1.418], [2.005, 2.005, 1.418], [-6.015, 6.015, 1.418], [-6.015, 10.024, 1.418], [-2.005, 4.01, 2.835], [-2.005, 8.019, 2.835], [-10.024, 12.029, 2.835], [2.005, 4.01, 2.835], [-6.015, 8.019, 2.835], [-6.015, 12.029, 2.835], [0.0, 0.0, 4.253], [0.0, 4.01, 4.253], [-8.019, 8.019, 4.253], [-8.019, 12.029, 4.253], [-4.01, 4.01, 4.253], [-4.01, 8.019, 4.253], [-0.026, 1.99, 5.636], [0.054, 5.988, 5.655], [-7.978, 10.017, 5.67], [-7.972, 14.032, 5.66], [-4.03, 5.996, 5.795], [-4.126, 10.075, 5.61], [-6.255, 6.263, 7.062], [-10.046, 13.974, 6.996], [2.033, 5.848, 7.121], [-1.824, 5.713, 7.135], [-9.931, 10.046, 7.097], [-6.037, 10.162, 7.175], [2.166, 3.837, 8.469], [-9.85, 12.071, 8.503], [-5.79, 8.168, 8.609], [-6.086, 12.146, 8.674], [-2.067, 3.717, 8.653], [-3.384, 8.935, 8.91], [-4.2, 5.661, 9.053], [-1.621, 7.159, 9.212], [0.132, 3.523, 9.736], [-7.805, 14.336, 9.737], [-8.252, 8.809, 10.14], [0.235, 5.882, 10.53], [-4.18, 10.07, 10.97], [0.187, 1.315, 10.958], [-9.628, 12.098, 11.033], [-4.152, 5.842, 11.83], [-6.732, 11.327, 11.842], [-2.021, 3.84, 12.006], [-2.256, 7.959, 12.011], [-6.145, 7.892, 12.029], [-9.215, 9.989, 12.065], [1.912, 3.772, 12.399], [-7.729, 13.906, 12.584], [-0.248, 6.088, 12.965], [-4.034, 9.961, 13.254], [-0.322, 1.935, 13.373], [-4.612, 12.287, 13.568], [-10.064, 12.1, 14.039], [-0.351, 4.217, 14.259], [-4.295, 5.857, 14.641], [-5.238, 8.77, 14.766], [-8.501, 14.627, 14.69], [-2.831, 8.576, 15.045], [1.242, 2.729, 14.993], [-8.009, 10.16, 14.782], [-2.352, 4.001, 15.411], [-0.891, 6.589, 15.726], [-6.783, 12.654, 15.395], [2.568, 5.198, 15.89], [-3.439, 11.161, 15.959], [-0.183, 3.816, 16.638], [-6.329, 9.911, 16.532], [-7.385, 15.222, 16.714], [-1.596, 9.102, 17.011], [-10.032, 13.93, 17.317], [-4.283, 7.917, 17.462], [-2.83, 4.513, 17.899], [-8.801, 10.574, 17.607], [-1.553, 7.234, 18.381], [-7.299, 13.363, 18.281], [-0.668, 2.477, 18.534], [-6.958, 8.637, 18.474], [0.549, 5.172, 18.966], [-5.535, 11.31, 18.953], [-7.964, 15.834, 19.545], [-2.245, 9.942, 19.685], [1.2, 2.434, 20.026], [-5.184, 8.623, 19.954], [-6.031, 13.768, 20.522], [-0.277, 7.858, 20.218], [-8.504, 12.45, 20.695], [-2.836, 6.573, 20.764], [-1.457, 3.174, 21.099], [-7.424, 9.056, 21.522]]}}, {"contact_face": "(100)", "contact_strains_percent": [4.5, 3.3], "area_angstrom2": 96.5, "formula": "As55Ga48Ni23Y32", "electron_barrier_eV": 0.53, "hole_barrier_eV": 0.69, "interface_energy_J_per_m2": -1.22, "k_mesh": [6, 2, 1], "largest_force_eV_per_angstrom": 0.08, "relaxation_settled": true, "thickest_mixed_layer_angstrom": 4.5, "contact_atoms": 55, "contact_atoms_over_3.6_angstrom_from_the_semiconductors": 15, "structure_from_the_learned_potential": {"lattice_angstrom": [[4.01, 4.01, 0.0], [-12.029, 12.029, 0.0], [-5.917, 4.773, 36.146]], "species": ["Ni", "Ni", "Ni", "Ni", "Ni", "Ni", "Ni", "Ni", "Y", "Y", "Y", "As", "As", "Y", "As", "As", "Y", "Y", "Ga", "As", "Ga", "As", "Y", "Y", "Ga", "Y", "Ga", "Ga", "Ga", "Y", "As", "As", "As", "As", "As", "As", "Ga", "Ga", "Ga", "Ga", "Ga", "Ga", "As", "As", "As", "As", "As", "As", "Ga", "Ga", "Ga", "Ga", "Ga", "Ga", "As", "As", "As", "As", "As", "As", "Ga", "Ga", "Ga", "Ga", "Ga", "Ga", "As", "As", "As", "As", "As", "As", "Ga", "Ga", "Ga", "Ga", "Ga", "Ga", "As", "As", "As", "As", "As", "As", "Ga", "Ga", "Ga", "Ga", "Ga", "Ga", "As", "As", "As", "As", "As", "As", "Ga", "Ga", "Ga", "Ga", "Ga", "Ga", "As", "As", "As", "As", "As", "As", "Ga", "Ga", "Ga", "Ga", "Ga", "Ga", "Y", "As", "Y", "Y", "Y", "As", "As", "As", "Y", "Y", "Ni", "As", "As", "As", "Ni", "Ni", "Ni", "Ni", "Ni", "Ni", "Y", "Y", "Y", "Y", "Y", "Y", "Y", "Y", "Ni", "Ni", "Ni", "Ni", "Ni", "Ni", "Ni", "Ni", "Y", "Y", "Y", "Y", "Y", "Y", "Y", "Y"], "cartesian_positions_angstrom": [[0.308, 4.629, -16.005], [-5.987, 10.543, -15.538], [-9.001, 13.298, -15.437], [-2.774, 7.433, -15.136], [-3.456, 9.663, -15.084], [-8.378, 10.939, -14.874], [-2.228, 4.945, -14.858], [0.639, 1.824, -15.103], [2.461, 3.924, -14.39], [-0.07, 6.681, -14.057], [-5.952, 8.643, -13.636], [-0.538, 3.596, -13.949], [-3.879, 6.07, -13.542], [-6.684, 12.762, -13.565], [-4.333, 11.06, -13.525], [-8.344, 10.365, -12.598], [-10.296, 12.44, -12.914], [-2.496, 8.858, -12.547], [-1.552, 2.031, -12.201], [-8.567, 14.596, -12.113], [-4.828, 7.067, -11.327], [-0.013, 6.703, -11.195], [0.847, 3.809, -11.205], [-2.566, 5.307, -10.88], [-6.645, 11.23, -10.962], [-8.005, 8.283, -10.628], [-4.945, 9.426, -10.491], [-1.766, 2.203, -9.694], [-2.317, 9.861, -9.65], [-7.908, 14.038, -9.459], [-10.015, 12.103, -8.802], [-2.036, 7.68, -8.657], [2.044, 4.013, -8.564], [-6.091, 12.052, -8.529], [-5.988, 8.007, -8.496], [-1.924, 4.19, -8.378], [-0.074, 7.972, -7.139], [-11.89, 12.173, -7.138], [-8.145, 11.929, -7.121], [-3.917, 7.942, -7.092], [-4.066, 12.016, -7.074], [0.082, 4.057, -7.016], [-8.038, 10.003, -5.658], [-8.021, 14.054, -5.752], [-4.027, 5.96, -5.676], [-4.01, 9.983, -5.7], [0.018, 2.038, -5.648], [0.019, 6.042, -5.639], [-6.015, 6.015, -4.253], [-6.015, 10.024, -4.253], [-2.005, 2.005, -4.253], [-2.005, 6.015, -4.253], [-10.024, 10.024, -4.253], [-10.024, 14.034, -4.253], [-6.015, 8.019, -2.835], [-6.015, 12.029, -2.835], [-2.005, 4.01, -2.835], [-2.005, 8.019, -2.835], [-10.024, 12.029, -2.835], [2.005, 4.01, -2.835], [-4.01, 4.01, -1.418], [-4.01, 8.019, -1.418], [0.0, 0.0, -1.418], [0.0, 4.01, -1.418], [-8.019, 8.019, -1.418], [-8.019, 12.029, -1.418], [-4.01, 6.015, 0.0], [-4.01, 10.024, 0.0], [0.0, 2.005, 0.0], [0.0, 6.015, 0.0], [-8.019, 10.024, 0.0], [-8.019, 14.034, 0.0], [-2.005, 2.005, 1.418], [-2.005, 6.015, 1.418], [-10.024, 10.024, 1.418], [2.005, 2.005, 1.418], [-6.015, 6.015, 1.418], [-6.015, 10.024, 1.418], [-2.005, 4.01, 2.835], [-2.005, 8.019, 2.835], [-10.024, 12.029, 2.835], [2.005, 4.01, 2.835], [-6.015, 8.019, 2.835], [-6.015, 12.029, 2.835], [0.0, 0.0, 4.253], [0.0, 4.01, 4.253], [-8.019, 8.019, 4.253], [-8.019, 12.029, 4.253], [-4.01, 4.01, 4.253], [-4.01, 8.019, 4.253], [0.001, 2.004, 5.678], [-0.006, 6.014, 5.663], [-8.049, 10.018, 5.692], [-8.006, 14.037, 5.73], [-3.992, 6.017, 5.699], [-4.027, 10.022, 5.643], [-2.024, 2.009, 7.051], [-6.023, 10.089, 7.049], [-2.043, 10.053, 7.034], [-1.961, 6.098, 7.116], [1.981, 2.021, 7.117], [-10.002, 10.037, 7.202], [-5.937, 8.031, 8.432], [-1.997, 4.029, 8.455], [-6.011, 11.976, 8.579], [2.014, 4.038, 8.604], [-1.951, 8.132, 8.617], [-10.035, 12.099, 8.659], [-3.995, 7.253, 9.745], [-0.06, 3.358, 9.79], [-3.851, 11.814, 9.891], [-8.024, 15.268, 9.916], [-3.845, 4.551, 10.004], [-8.026, 12.282, 10.151], [-2.36, 2.357, 11.515], [-8.407, 9.804, 11.282], [-2.254, 9.764, 11.405], [-5.791, 10.8, 11.689], [1.563, 1.962, 11.753], [-4.568, 8.177, 12.132], [3.368, 4.175, 12.295], [-0.459, 4.501, 12.189], [-2.801, 6.021, 12.524], [-6.839, 14.146, 12.63], [-0.067, 2.935, 13.87], [-0.85, 8.212, 13.596], [-8.872, 12.191, 13.714], [-3.765, 11.394, 13.717], [-8.242, 9.791, 13.752], [2.248, 5.238, 14.046], [-5.939, 8.988, 13.887], [-5.367, 6.61, 13.986], [-2.405, 3.656, 14.153], [-11.283, 12.668, 14.259], [-9.442, 14.719, 15.267], [-0.258, 5.623, 15.112], [-3.387, 8.795, 15.142], [-6.311, 11.551, 15.295], [-9.924, 11.115, 16.228], [-0.859, 2.112, 16.389], [-3.87, 5.138, 16.125], [-6.921, 8.186, 16.338], [-7.796, 13.28, 17.301], [1.171, 4.208, 17.293], [-1.77, 7.188, 17.155], [-4.953, 10.116, 17.459], [-8.368, 15.643, 17.81], [0.605, 6.649, 17.651], [-2.271, 9.622, 17.668], [-5.419, 12.762, 17.76], [-10.307, 13.736, 18.746], [-1.338, 4.723, 18.72], [-4.142, 7.596, 18.567], [-7.436, 10.913, 18.78], [-6.876, 14.283, 19.877], [2.084, 5.21, 19.746], [-0.666, 8.103, 19.668], [-3.649, 11.372, 19.537]]}, "structure_relaxed_in_r2scan": {"lattice_angstrom": [[4.01, 4.01, 0.0], [-12.029, 12.029, 0.0], [-5.891, 4.757, 36.16]], "species": ["Ni", "Ni", "Ni", "Ni", "Ni", "Ni", "Ni", "Ni", "Y", "Y", "Y", "As", "As", "Y", "As", "As", "Y", "Y", "Ga", "As", "Ga", "As", "Y", "Y", "Ga", "Y", "Ga", "Ga", "Ga", "Y", "As", "As", "As", "As", "As", "As", "Ga", "Ga", "Ga", "Ga", "Ga", "Ga", "As", "As", "As", "As", "As", "As", "Ga", "Ga", "Ga", "Ga", "Ga", "Ga", "As", "As", "As", "As", "As", "As", "Ga", "Ga", "Ga", "Ga", "Ga", "Ga", "As", "As", "As", "As", "As", "As", "Ga", "Ga", "Ga", "Ga", "Ga", "Ga", "As", "As", "As", "As", "As", "As", "Ga", "Ga", "Ga", "Ga", "Ga", "Ga", "As", "As", "As", "As", "As", "As", "Ga", "Ga", "Ga", "Ga", "Ga", "Ga", "As", "As", "As", "As", "As", "As", "Ga", "Ga", "Ga", "Ga", "Ga", "Ga", "Y", "As", "Y", "Y", "Y", "As", "As", "As", "Y", "Y", "Ni", "As", "As", "As", "Ni", "Ni", "Ni", "Ni", "Ni", "Ni", "Y", "Y", "Y", "Y", "Y", "Y", "Y", "Y", "Ni", "Ni", "Ni", "Ni", "Ni", "Ni", "Ni", "Ni", "Y", "Y", "Y", "Y", "Y", "Y", "Y", "Y"], "cartesian_positions_angstrom": [[0.27, 4.626, -15.996], [-5.959, 10.481, -15.548], [-9.027, 13.309, -15.492], [-2.778, 7.384, -15.112], [-3.497, 9.566, -15.08], [-8.406, 10.952, -14.909], [-2.195, 4.944, -14.84], [0.588, 1.879, -15.198], [2.443, 3.949, -14.412], [-0.039, 6.732, -14.036], [-6.05, 8.688, -13.591], [-0.507, 3.595, -13.934], [-3.898, 6.017, -13.519], [-6.694, 12.794, -13.612], [-4.342, 11.013, -13.578], [-8.351, 10.397, -12.587], [-10.266, 12.444, -13.072], [-2.533, 8.841, -12.546], [-1.587, 2.097, -12.178], [-8.563, 14.614, -12.118], [-4.85, 7.053, -11.282], [0.009, 6.707, -11.168], [0.907, 3.815, -11.203], [-2.561, 5.328, -10.87], [-6.601, 11.194, -11.051], [-8.034, 8.288, -10.619], [-4.957, 9.397, -10.391], [-1.82, 2.177, -9.656], [-2.374, 9.857, -9.658], [-7.869, 14.004, -9.47], [-10.013, 12.097, -8.754], [-2.04, 7.677, -8.655], [2.051, 3.966, -8.534], [-6.053, 12.042, -8.478], [-5.979, 7.986, -8.466], [-1.922, 4.176, -8.364], [-0.07, 7.981, -7.15], [-11.876, 12.172, -7.115], [-8.133, 11.922, -7.108], [-3.9, 7.938, -7.081], [-4.063, 12.035, -7.051], [0.095, 4.05, -7.015], [-8.028, 10.009, -5.636], [-8.018, 14.048, -5.743], [-4.025, 5.957, -5.661], [-4.0, 9.987, -5.691], [0.011, 2.04, -5.634], [0.015, 6.045, -5.64], [-6.015, 6.015, -4.253], [-6.015, 10.024, -4.253], [-2.005, 2.005, -4.253], [-2.005, 6.015, -4.253], [-10.024, 10.024, -4.253], [-10.024, 14.034, -4.253], [-6.015, 8.019, -2.835], [-6.015, 12.029, -2.835], [-2.005, 4.01, -2.835], [-2.005, 8.019, -2.835], [-10.024, 12.029, -2.835], [2.005, 4.01, -2.835], [-4.01, 4.01, -1.418], [-4.01, 8.019, -1.418], [0.0, 0.0, -1.418], [0.0, 4.01, -1.418], [-8.019, 8.019, -1.418], [-8.019, 12.029, -1.418], [-4.01, 6.015, 0.0], [-4.01, 10.024, 0.0], [0.0, 2.005, 0.0], [0.0, 6.015, 0.0], [-8.019, 10.024, 0.0], [-8.019, 14.034, 0.0], [-2.005, 2.005, 1.418], [-2.005, 6.015, 1.418], [-10.024, 10.024, 1.418], [2.005, 2.005, 1.418], [-6.015, 6.015, 1.418], [-6.015, 10.024, 1.418], [-2.005, 4.01, 2.835], [-2.005, 8.019, 2.835], [-10.024, 12.029, 2.835], [2.005, 4.01, 2.835], [-6.015, 8.019, 2.835], [-6.015, 12.029, 2.835], [0.0, 0.0, 4.253], [0.0, 4.01, 4.253], [-8.019, 8.019, 4.253], [-8.019, 12.029, 4.253], [-4.01, 4.01, 4.253], [-4.01, 8.019, 4.253], [-0.004, 2.002, 5.669], [0.011, 6.017, 5.648], [-8.038, 10.014, 5.669], [-8.004, 14.036, 5.708], [-3.993, 6.018, 5.691], [-4.03, 10.024, 5.631], [-2.02, 2.007, 7.071], [-6.023, 10.07, 7.051], [-2.051, 10.039, 7.036], [-1.947, 6.09, 7.1], [1.982, 2.0, 7.105], [-9.99, 10.017, 7.172], [-5.94, 8.024, 8.419], [-2.012, 4.042, 8.439], [-6.031, 11.976, 8.547], [2.002, 4.009, 8.58], [-1.946, 8.11, 8.601], [-10.009, 12.058, 8.614], [-3.99, 7.236, 9.725], [-0.085, 3.286, 9.744], [-3.885, 11.813, 9.845], [-8.018, 15.328, 9.902], [-3.879, 4.535, 9.992], [-8.028, 12.295, 10.151], [-2.381, 2.366, 11.556], [-8.408, 9.818, 11.233], [-2.262, 9.808, 11.449], [-5.794, 10.757, 11.695], [1.494, 2.08, 11.857], [-4.533, 8.178, 12.151], [3.398, 4.173, 12.302], [-0.461, 4.501, 12.146], [-2.774, 6.008, 12.492], [-6.837, 14.14, 12.582], [-0.07, 2.984, 13.892], [-0.837, 8.199, 13.556], [-8.86, 12.188, 13.743], [-3.768, 11.44, 13.707], [-8.233, 9.799, 13.697], [2.282, 5.24, 14.063], [-5.914, 8.992, 13.9], [-5.339, 6.62, 13.99], [-2.415, 3.658, 14.152], [-11.276, 12.7, 14.284], [-9.415, 14.733, 15.288], [-0.264, 5.626, 15.089], [-3.37, 8.826, 15.138], [-6.278, 11.548, 15.296], [-9.896, 11.121, 16.232], [-0.864, 2.124, 16.378], [-3.868, 5.116, 16.089], [-6.889, 8.178, 16.313], [-7.789, 13.336, 17.362], [1.2, 4.228, 17.301], [-1.756, 7.183, 17.172], [-4.947, 10.125, 17.441], [-8.372, 15.645, 17.822], [0.571, 6.598, 17.639], [-2.307, 9.605, 17.671], [-5.457, 12.762, 17.779], [-10.332, 13.732, 18.741], [-1.349, 4.687, 18.745], [-4.157, 7.601, 18.556], [-7.415, 10.894, 18.816], [-6.886, 14.284, 19.91], [2.064, 5.213, 19.744], [-0.673, 8.102, 19.628], [-3.691, 11.36, 19.492]]}}], "notes_on_the_results": {"notes": ["in cells 1 and 2 the two interfaces together are rich in the semiconductor's anions, as the search could choose among a face's endings and add atoms; a real contact with fewer to draw on could have another barrier", "in all of its cells the two crystals have mixed, so the interface isn't abrupt: the barrier there is that of the mixed layer found, and not of the contact's own crystal and face, and the interface energy includes the heat of that reaction, as far as this thin cell and short search let it go", "the search could add or remove atoms at the chemical potentials given, as if from a reservoir, and the interface energy includes what that gained; had the two crystals been their only source, with pure elements left over, the same cells would give −0.78 J/m², or less if those elements reacted in turn", "the calculated gap is 0.2 to 0.4 eV narrower than the measured one"]}, "run_times": ["structure search with the learned potential PET-MAD, 2 runs (158 to 164 atoms): 585 to 760 s each on 16 vCPUs (AMD EPYC, Intel Xeon).", "r²SCAN relaxation in our DFT code, 2 runs (158 to 164 atoms): 453 to 923 s each on 16 vCPUs (AMD EPYC, Intel Xeon).", "r²SCAN single point in our DFT code (164 atoms): 738 s on 60 vCPUs (AMD EPYC).", "r²SCAN single point in our DFT code (158 atoms): 172 s on 60 vCPUs (AMD EPYC)."]}